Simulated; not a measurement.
{"formula": "Sc4Ru2GaSn", "space_group": "R-3m", "property": "Bader charges", "method": {"name": "r²SCAN, with Bader's analysis of the density", "program": "our DFT code", "known_error": "In our tests on over 100 crystals, our DFT code's and VASP's mean charges of an element differed by 0.01 e in the median, and by about 0.3 e at most, in perchlorates, where our DFT code's match a calculation with all the electrons."}, "notes": ["A Bader charge is not an oxidation state: in a salt it's usually smaller, and in an alloy it also counts how the atoms share the space.", "Our own script averages the atoms' charges, and gives any maximum of the density on a bond between two like atoms of a non-metal or metalloid to those atoms.", "Electrons between the atoms, as in an electride, count as an atom's unless the density has a maximum there.", "The values leave out spin–orbit coupling."], "structure": {"cell": {"a": 4.68, "c": 23.021}, "sites": [["Sc", "6c", 0, 0, 0.121], ["Sc", "6c", 0, 0, 0.3717], ["Ru", "6c", 0, 0, 0.2499], ["Ga", "3a", 0, 0, 0], ["Sn", "3b", 0, 0, 0.5]], "relaxed_in": "r²SCAN", "starting_structure": "a calculated one from the Alexandria database"}, "values": {"mean_charges_e": {"Sc": 1.48, "Ru": -1.81, "Ga": -1.12, "Sn": -1.19}, "mean_basin_volumes_Å3": {"Sc": 10.9, "Ru": 26.6, "Ga": 22.0, "Sn": 26.6}}, "ground_state": {"method": "r²SCAN", "program": "our DFT code", "energy_above_hull_meV_per_atom": 93, "magnetic_order": "none"}, "run_times": {"this_property": ["Our DFT code, r²SCAN single point with Bader charges (8 atoms, 784 k-points): 25 s on 4 vCPUs (AMD EPYC)."]}}